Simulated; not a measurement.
{"property": "formation energy and charge levels of a defect in a 2D semiconductor or insulator", "host": "monolayer MoTe₂ (2H)", "formula": "MoTe2", "defect": "Br on a site of Te beside a vacancy on a site of Te across the layer", "symbol": "Br_Te–v_Te(across)", "series": ["Atoms on a site of Te, beside a vacancy on a site of Te across the layer, in monolayer MoTe₂, with what is put in changing", "Monolayers with Br on the site of an anion beside a vacancy on the site of an anion across the layer, with the host changing"], "method": "Plane-wave PAW DFT in our DFT code, on a free-standing monolayer that repeats only in its plane, with no symmetry and no vibrations. r²SCAN+rVV10 made 80 rough relaxations in a cell of 36 sites at one k-point, from different sites, remade bonds, random moves and net spins, and from the lowest neutral shapes among 120 relaxations in a learned potential. The search had no starts from the learned potential PET-MAD. In 3,051 other cases its starts gave a neutral form over 0.1 eV (4% of a typical gap) below the other first starts' in 1.0%, and such a form of another defect in 2.4%. That test covered only neutral states. r²SCAN+rVV10 relaxed the lowest few at each charge in the main cell of 108 sites at Γ, and HSE06, which has no dispersion here, relaxed the lowest few of those, and each charge's shape at the next. r²SCAN+rVV10 also tried HSE06's lowest. rev-vdW-DF2 relaxed only r²SCAN+rVV10's lowest, or failing that HSE06's. Each of these three functionals has its own lattice, which is held. Forces were brought under 0.025 eV/Å. The charges from −2 to +2 were tried. The screened hybrid is a single point on HSE06's structure. It is r²SCAN with a share of exact exchange that follows the sheet's calculated screening, from 5% at short range to 100% at long range. Spin–orbit coupling is only in the values that name it, which are single points with any moment along the normal. Each listed charge's lowest state in the main cell was tested by our DFT code's search for lower electronic states. A charged cell is corrected to a lone defect by our own form of the dielectric-slab correction (after Komsa and others, Phys. Rev. X 4, 031044), with r²SCAN+rVV10's static polarisabilities and the far atoms' potentials. The large cell has 243 sites.", "lab_check_and_known_error": "This kind missed its lab check for levels, sites and ionisation energies, and passed it for the type of doping. The levels were measured by tunnelling in Mo and W dichalcogenides on substrates, while these sheets are free, and are themselves uncertain by 0.1 to 0.35 eV. With spin–orbit shifts added, HSE06's one-electron levels missed 21 measured depths by 0.30 eV on average (14% of the gap, against a mark of 10%), mostly by being shallower, and ordered 87% of clearly different pairs rightly. Its charge transition levels missed 12 by 0.29 eV (15%), the screened hybrid's by 0.27 (14%), and both ordered only 55% rightly. HSE06 had the measured type of doping in 24 of 26 cases, and the site, shape or spin in 10 of 14, some of them measured on thicker crystals, and two hosts' ionisation energies missed by 3% on average. Before doubtful measurements were set aside those were 25 of 29, 10 of 15 and, for three hosts, 6%. No formation energy was checked against a measurement. In r²SCAN+rVV10, and mostly in Mo and W dichalcogenides, a cell about twice as large moved formation energies and levels by 0.02 eV on average (under 1% of the mean energy or gap), though a shallow carrier's can move by 0.2. In that functional VASP repeated 49 formation energies to 0.02 eV on average (0.7% of their mean size), and 99 levels to under 0.01 eV (0.3% of the gap). In 59 cases from across this kind, a search with three times the starts found an HSE06 state that was over 0.1 eV lower (4% of a typical gap) at 10 of 195 charges, by up to 0.85 eV, though at none in a Mo or W dichalcogenide.", "definitions": "A defect counts as named while its guests stay near their sites and no other atom leaves its own by most of a bond. Other defects of the same atoms, such as swaps, weren't searched in full. Charge transition levels are thermodynamic, between the lowest shapes and spins found at each charge, and include the weakly screened energy of charging a sheet in vacuum. Of the band gaps, only the screened hybrid's and G₀W₀'s have that energy too, so a level just beyond another method's edge (a negative depth) can be inside a free sheet's gap. The screened hybrid's depths can be a few tenths of an eV too large, as its gap is mostly wider than G₀W₀'s and lacks spin–orbit coupling. A substrate or a dielectric would narrow the gap, and make donors and acceptors shallower. A carrier spreads over the cell if its mean weight on the outer half of the atoms is over 60% of that on all. A charge that is only such a carrier isn't counted, and a method that doesn't hold a charge has no value for its levels. A defect that is positive at mid-gap acts as a donor, and one that is negative as an acceptor, while a neutral one may still be a deep trap. There two charges are given where a level lies within 0.1 eV, and a neutral defect's spread carrier counts as given up. The screening length is 2π times the in-plane polarisability. One-electron levels are Kohn–Sham eigenvalues above that method's valence band, aligned by the far atoms with no charge correction. They're among the ten bands on either side of the last filled one, less those that spread over the cell. Without spin or spin–orbit coupling each holds two electrons. HSE06's solid reservoirs have r²SCAN+rVV10's cells, which are scaled to its own minimum unless they hold layers, chains or molecules. In a limit that is rich in one of the host's elements, the monolayer sets the other's, and no further compound is considered. A method in which the monolayer is unstable against its elements has no such limits. Heights count from the bent sheet, and nearest atoms are in Å from the defect's middle, with z along the normal. Moments are Hirshfeld's. A small v is a vacancy.", "notes": ["Br_Te–v_Te(across)(0) has opposed moments in HSE06, which favours them, so it may be a broken-symmetry stand-in for the true spin state. Its largest moment is 0.9 μB there, and 0.7 in r²SCAN+rVV10.", "At the charge +2, r²SCAN+rVV10 didn't hold a further hole at the defect.", "In HSE06 the level to the charge -2 lies well inside the conduction band, and isn't listed."], "host_values": {"lattice_constants_Å": {"HSE06": [3.512], "r²SCAN+rVV10": [3.54], "rev-vdW-DF2": [3.538]}, "bonds_in_HSE06_Å": {"Mo–Te": [2.7]}, "band_gap_eV": {"HSE06": 1.57, "screened hybrid": 1.9, "r²SCAN+rVV10": 1.17, "rev-vdW-DF2": 1.11, "r²SCAN+rVV10 with spin–orbit coupling": 1.04, "G₀W₀ from r²SCAN, on HSE06's structure": 1.67}, "valence_band_from_the_vacuum_eV": {"HSE06": -5.22, "screened hybrid": -5.4, "r²SCAN+rVV10": -5.08, "rev-vdW-DF2": -5.08, "r²SCAN+rVV10 with spin–orbit coupling": -4.95}, "static_screening_length_in_r²SCAN+rVV10_Å": 67.6, "carriers_trapped_by_the_perfect_sheet": {"about": "In the same cells and methods, the sheet with no defect was searched for a pair of holes or of electrons that traps itself, from joined atoms and broken bonds, and in HSE06 for a single carrier, from a few distortions. A positive depth means that they are lower trapped than in the band, and a negative one that the state is metastable. No barrier to trapping was calculated, and none of this was checked against a measurement.", "states": [{"carriers": "an electron", "structure_in_HSE06": "No bond is made or broken. The largest moment is 0.78 μB, on Mo.", "transition": "(0/-1)", "below_the_conduction_band_eV": {"HSE06": -0.06, "screened hybrid": 0.02}}, {"carriers": "two electrons", "structure_in_HSE06": "No bond is made or broken. The largest moment is 0.80 μB, on Mo.", "transition": "(0/-2)", "below_the_conduction_band_eV": {"HSE06": -0.33, "screened hybrid": -0.24}}]}, "formation_energy_eV_per_formula_unit": {"HSE06": -1.0, "r²SCAN+rVV10": -0.66, "rev-vdW-DF2": -0.53}}, "formation_energy_when_neutral_eV": {"from solid Br (Cmce) and solid Te (P3_121)": {"HSE06": 2.64, "r²SCAN+rVV10": 2.58, "rev-vdW-DF2": 2.54, "r²SCAN+rVV10 in the large cell": 2.57}, "on the two limits": "They are lower bounds, since a guest's own compounds with the host's elements may form first, which can raise them by several eV.", "Mo-rich, with Br from solid Br (Cmce)": {"HSE06": 1.64, "r²SCAN+rVV10": 1.92, "rev-vdW-DF2": 2.01}, "Te-rich, with Br from solid Br (Cmce)": {"HSE06": 2.64, "r²SCAN+rVV10": 2.58, "rev-vdW-DF2": 2.54}}, "energy_to_part_it_into_its_two_neutral_defects_eV": {"HSE06": 0.68, "r²SCAN+rVV10": 0.65, "rev-vdW-DF2": 0.6}, "charge_with_the_Fermi_level_at_mid_gap": {"HSE06": "0", "screened hybrid": "0", "r²SCAN+rVV10": "0", "rev-vdW-DF2": "0"}, "charges_stable_within_the_gap": {"HSE06": [1, 0, -1], "screened hybrid": [1, 0, -1]}, "charge_transition_levels": [{"transition": "(+1/0)", "from_the_vacuum_eV": {"HSE06": -4.82, "screened hybrid": -4.74, "r²SCAN+rVV10": -4.77, "rev-vdW-DF2": -4.69, "r²SCAN+rVV10 with spin–orbit coupling": -4.74, "r²SCAN+rVV10 in the large cell": -4.77}, "above_the_valence_band_eV": {"HSE06": 0.39, "screened hybrid": 0.66, "r²SCAN+rVV10": 0.31, "rev-vdW-DF2": 0.39, "r²SCAN+rVV10 with spin–orbit coupling": 0.2, "r²SCAN+rVV10 in the large cell": 0.31}, "below_the_conduction_band_eV": {"HSE06": 1.18, "screened hybrid": 1.24, "r²SCAN+rVV10": 0.86, "rev-vdW-DF2": 0.72, "r²SCAN+rVV10 with spin–orbit coupling": 0.83, "r²SCAN+rVV10 in the large cell": 0.87}}, {"transition": "(0/-1)", "from_the_vacuum_eV": {"HSE06": -4.03, "screened hybrid": -3.96, "r²SCAN+rVV10": -4.0, "rev-vdW-DF2": -3.93, "r²SCAN+rVV10 with spin–orbit coupling": -3.98, "r²SCAN+rVV10 in the large cell": -3.99}, "above_the_valence_band_eV": {"HSE06": 1.19, "screened hybrid": 1.43, "r²SCAN+rVV10": 1.07, "rev-vdW-DF2": 1.15, "r²SCAN+rVV10 with spin–orbit coupling": 0.96, "r²SCAN+rVV10 in the large cell": 1.08}, "below_the_conduction_band_eV": {"HSE06": 0.38, "screened hybrid": 0.47, "r²SCAN+rVV10": 0.1, "rev-vdW-DF2": -0.04, "r²SCAN+rVV10 with spin–orbit coupling": 0.07, "r²SCAN+rVV10 in the large cell": 0.09}}], "agreement_of_the_methods": "HSE06, r²SCAN+rVV10 and rev-vdW-DF2 agree on the sign of the formation energy from the elements, and span 0.10 eV, or 4% of the largest. HSE06, screened hybrid, r²SCAN+rVV10 and rev-vdW-DF2 agree on its charge at mid-gap. From the vacuum, the 4 functionals' (+1/0) levels span 0.13 eV, or 8% of HSE06's gap. From the vacuum, the 4 functionals' (0/-1) levels span 0.10 eV, or 6% of HSE06's gap.", "states": [{"charge": 1, "method": "HSE06", "net_spin_μB": 0, "structure": "One Br lies 0.05 Å outwards from a site of Te, with 3 Mo at 2.53 Å. A site of Te is empty, and around it Mo–Mo is 3.14 Å, against 3.51 Å in the perfect sheet. The two sites are 3.58 Å apart, one above the other. Of the host's atoms, these have drawn together: Mo–Mo from 3.51 to 3.13 Å and Mo–Mo from 3.51 to 3.14 Å (×2).", "Bader_charges_e": ["Br -0.48"], "one_electron_levels_in_the_gap_eV": {"HSE06": ["1.19 (×2): empty, 71% on Mo, 28% on Te"], "r²SCAN+rVV10 with spin–orbit coupling": ["0.69 (×4): empty"]}, "charge_correction_eV": 0.64, "nearest_atoms": ["Br 0.00 0.00 1.91", "Mo 0.00 -1.81 0.14", "Mo 1.57 0.90 0.14", "Mo -1.57 0.91 0.14", "Te 1.66 -2.91 -1.70", "Te 3.35 0.02 -1.70", "Te -1.66 -2.91 -1.70", "Te -1.69 2.90 -1.70", "Te 1.69 2.89 -1.69", "Te -3.35 0.02 -1.70", "Te 1.77 2.99 1.85", "Te -1.77 2.99 1.85", "Te 1.71 -3.03 1.85", "Te -3.47 0.03 1.85", "Te -1.71 -3.03 1.85", "Te 3.48 0.03 1.85"]}, {"charge": 0, "method": "HSE06", "net_spin_μB": 1, "structure": "One Br lies on a site of Te, with 3 Mo at 2.54 Å. A site of Te is empty, and around it Mo–Mo is 3.16 (×2) and 3.36 Å, against 3.51 Å in the perfect sheet. The two sites are 3.58 Å apart, one above the other. Of the host's atoms, these have drawn together: Mo–Mo from 3.51 to 3.16 Å.", "largest_moments_μB": ["Mo 0.86", "Mo 0.86", "Mo -0.60", "Mo -0.21", "Mo -0.07", "Mo -0.07"], "Bader_charges_e": ["Br -0.52"], "one_electron_levels_in_the_gap_eV": {"HSE06": ["0.20: up, filled, 66% on Mo, 33% on Te", "1.48: up, empty, 75% on Mo, 24% on Te", "1.41: down, empty, 76% on Mo, 23% on Te"], "r²SCAN+rVV10 with spin–orbit coupling": ["0.27: filled", "0.95 (×2): empty", "1.00: empty"]}, "nearest_atoms": ["Br 0.00 0.02 1.87", "Mo 0.00 -1.82 0.12", "Mo -1.68 0.86 0.16", "Mo 1.68 0.86 0.16", "Te 1.67 -2.93 -1.70", "Te -1.67 -2.93 -1.70", "Te -1.71 2.88 -1.67", "Te 1.71 2.88 -1.67", "Te 3.39 -0.02 -1.72", "Te -3.39 -0.02 -1.72", "Te -1.76 3.00 1.85", "Te 1.76 3.00 1.85", "Te 1.71 -3.03 1.84", "Te -1.71 -3.03 1.84", "Te 3.52 -0.01 1.89", "Te -3.52 -0.01 1.89"]}, {"charge": -1, "method": "HSE06", "net_spin_μB": 2, "structure": "One Br lies on a site of Te, with 3 Mo at 2.54 Å. A site of Te is empty, and around it Mo–Mo is 3.28 Å, against 3.51 Å in the perfect sheet. The two sites are 3.58 Å apart, one above the other.", "largest_moments_μB": ["Mo 0.84", "Mo 0.84", "Mo 0.84", "Mo -0.22", "Mo -0.22", "Mo -0.22"], "Bader_charges_e": ["Br -0.54"], "one_electron_levels_in_the_gap_eV": {"HSE06": ["0.42 (×2): up, filled, 71% on Mo, 28% on Te", "0.14: down, filled, 75% on Mo, 23% on Te"], "r²SCAN+rVV10 with spin–orbit coupling": ["0.48: filled", "0.52: filled"]}, "charge_correction_eV": 0.64, "nearest_atoms": ["Br 0.00 0.00 1.86", "Mo 0.00 -1.89 0.17", "Mo -1.64 0.95 0.17", "Mo 1.64 0.94 0.17", "Te -1.69 2.92 -1.69", "Te 1.68 -2.92 -1.68", "Te 3.37 0.01 -1.69", "Te 1.69 2.92 -1.68", "Te -3.37 0.01 -1.69", "Te -1.68 -2.93 -1.68", "Te -1.76 3.04 1.87", "Te 1.76 3.04 1.86", "Te -3.51 0.00 1.87", "Te 3.51 0.00 1.87", "Te -1.75 -3.04 1.87", "Te 1.75 -3.04 1.87"], "next_states_found": [{"higher_by_eV": {"HSE06": 0.12}, "net_spin_μB": 0, "structure": "One Br lies on a site of Te, with 3 Mo at 2.54 Å. A site of Te is empty, and around it Mo–Mo is 3.04, 3.34 and 3.41 Å, against 3.51 Å in the perfect sheet. The two sites are 3.58 Å apart, one above the other. Of the host's atoms, these have drawn together: Mo–Mo from 3.51 to 3.04 Å. Its moments are opposed (a broken-symmetry state), so this isn't a true gap between multiplets."}, {"higher_by_eV": {"HSE06": 0.26}, "net_spin_μB": 0, "structure": "One Br lies 0.06 Å sideways from a site of Te, with 3 Mo at 2.55 Å. A site of Te is empty, and around it Mo–Mo is 2.83 and 3.35 (×2) Å, against 3.51 Å in the perfect sheet. The two sites are 3.58 Å apart, one above the other. Of the host's atoms, these have drawn together: Mo–Mo from 3.51 to 2.83 Å."}]}], "lowest_neutral_shapes_of_the_search": [{"method": "r²SCAN+rVV10, roughly, in the small cell", "above_the_lowest_eV": 0.0, "net_spin_μB": 1, "structure": "One Br lies on a site of Te, with 3 Mo at 2.56 Å. A site of Te is empty, and around it Mo–Mo is 3.13, 3.19 and 3.38 Å, against 3.54 Å in the perfect sheet. The two sites are 3.58 Å apart, one above the other. Of the host's atoms, these have drawn together: Mo–Mo from 3.54 to 3.13 Å."}, {"method": "r²SCAN+rVV10, roughly, in the small cell", "above_the_lowest_eV": 0.43, "net_spin_μB": 3, "structure": "One Br lies 0.67 Å inwards from a site of Te, with 3 Mo at 2.57 Å. A site of Te is empty, and around it Mo–Mo is 4.03 (×2) and 4.05 Å, against 3.54 Å in the perfect sheet. The two sites are 3.58 Å apart, one above the other."}, {"method": "r²SCAN+rVV10, roughly, in the small cell", "above_the_lowest_eV": 0.69, "net_spin_μB": 1, "structure": "One Mo lies in the sheet's middle plane, in a hollow, with 2 Mo at 2.65 and 2.67 Å, 6 Te at 2.71 (×2), 2.73 (×2) and 2.88 (×2) Å and 1 Br at 2.90 Å. One Br lies 0.41 Å along the normal and 1.31 Å sideways from a site of Mo, with 3 Mo at 2.54 (×2) and 2.90 Å. From it, that site's other neighbours are 4 Te at 3.40, 3.47, 3.75 and 3.83 Å. A site of Te is empty, and around it Mo–Mo is 2.63 Å, against 3.54 Å in the perfect sheet. A site of Te is empty, and around it Mo–Mo is 2.63 Å, against 3.54 Å in the perfect sheet. Of the host's atoms, these have drawn together: Mo–Mo from 3.54 to 2.63 Å, Mo–Mo from 3.54 to 3.09 Å and Mo–Mo from 3.54 to 3.10 Å."}], "run_times": ["r²SCAN+rVV10 single point in our DFT code (36 atoms): 14 s on 4 vCPUs (AMD EPYC).", "r²SCAN+rVV10 rough relaxations of the search, up to eight in turn, in our DFT code, 20 runs (35 atoms): 69 to 4,991 s each on 4 vCPUs (AMD EPYC 9755).", "relaxations with a learned potential, and not DFT (35 atoms): 5 s on one shared H100.", "r²SCAN+rVV10 single point in our DFT code, 6 runs (107 to 108 atoms): 43 to 250 s each on 16 vCPUs (AMD EPYC, AMD EPYC 9755).", "r²SCAN+rVV10 relaxation in our DFT code, 12 runs (107 atoms): 107 to 1,529 s each on 16 vCPUs (AMD EPYC 9755, Intel Xeon 6975P-C).", "HSE06 single point in our DFT code (108 atoms): 14 s on one H100.", "HSE06 relaxation in our DFT code, 12 runs (107 atoms): 15 to 77 s each on one H100.", "HSE06 search for a lower electronic state in our DFT code, 4 runs (107 atoms): 52 to 73 s each on one H100.", "r²SCAN+rVV10 search for a lower electronic state in our DFT code, 5 runs (107 atoms): 618 to 2,549 s each on 16 vCPUs (AMD EPYC 9755).", "screened hybrid single point in our DFT code (108 atoms): 31 s on one H200.", "screened hybrid single point with a search for a lower electronic state in our DFT code, 4 runs (107 atoms): 62 to 152 s each on one H100.", "rev-vdW-DF2 single point in our DFT code (108 atoms): 26 s on 16 vCPUs (AMD EPYC).", "rev-vdW-DF2 relaxation with a search for a lower electronic state in our DFT code, 4 runs (107 atoms): 150 to 701 s each on 16 vCPUs (AMD EPYC 9755).", "r²SCAN+rVV10 spin–orbit single point in our DFT code (108 atoms): 15 s on one H200.", "r²SCAN+rVV10 spin–orbit single point with a search for a lower electronic state in our DFT code, 4 runs (107 atoms): 22 to 66 s each on one H100.", "r²SCAN+rVV10 single point in our DFT code (243 atoms): 141 s on 32 vCPUs (AMD EPYC).", "r²SCAN+rVV10 relaxation in our DFT code, 4 runs (242 atoms): 24 to 65 s each on one H100."]}